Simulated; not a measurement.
{"formula": "Y5ZnAl4", "space_group": "P4/mmm", "property": "plasma frequency and Fermi velocity", "method": {"name": "r²SCAN", "program": "The DFT code and BoltzTraP2 26.3.1", "known_error": "In our tests on 28 metals, its plasma frequencies missed the measured ones by 13% in the median and were mostly too high, most of all in the magnets Fe and FeSn, at 1.7 and 2.6 times the measured."}, "notes": ["BoltzTraP2 interpolated the bands from 1444 irreducible k-points. The sums over the Fermi surface are at 300 K, without spin–orbit coupling. The plasma frequency is Drude's, unscreened. All electrons are taken to have one mean free path λ, which isn't calculated. Correlations that make electrons heavier are left out."], "structure": {"cell": {"a": 3.586, "c": 18.076}, "sites": [["Y", "1a", 0, 0, 0], ["Y", "2g", 0, 0, 0.2008], ["Y", "2g", 0, 0, 0.403], ["Zn", "1d", 0.5, 0.5, 0.5], ["Al", "2h", 0.5, 0.5, 0.1002], ["Al", "2h", 0.5, 0.5, 0.3025]], "relaxed_in": "r²SCAN", "starting_structure": "a calculated one from the Alexandria database"}, "values": {"plasma_frequency_eV": 3.21, "rms_fermi_velocity_1e5_m_per_s": 4.83, "resistivity_times_mean_free_path_1e-16_ohm_m2": 25.1, "lowest_plasma_frequency_eV": 2.38, "highest_plasma_frequency_eV": 3.55, "resistivity_times_mean_free_path_along_best_axis_1e-16_ohm_m2": 20.3, "resistivity_times_mean_free_path_along_worst_axis_1e-16_ohm_m2": 47.4}, "ground_state": {"method": "r²SCAN", "program": "dft", "energy_above_hull_meV_per_atom": 26, "magnetic_order": "none"}, "notes_on_the_results": {"notes": ["The plasma frequency is 3.55 eV in the ab plane and 2.38 along c, with a root mean square of 3.21. On their own k-mesh, these sums have 0.39 states per eV and atom at the Fermi level.", "The resistivity times λ is 20.3 × 10⁻¹⁶ Ω m² in the ab plane and 47.4 along c, with a harmonic mean of 25.1."]}, "run_times": {"this_property": ["r²SCAN single point with band energies (10 atoms, 256 k-points, bands at 45 k-points): 15 s on 4 vCPUs (AMD EPYC).", "r²SCAN single point with band energies, 8 runs (10 atoms, 256 k-points): from 7 s (bands at 108 k-points) to 18 s (bands at 1,444 k-points) on 16 vCPUs (AMD EPYC), summing to 96 s.", "BoltzTraP2, band interpolation and Boltzmann transport, 5 runs (10 atoms, 9 bands): from 3 s (45 irreducible k-points) to 17 s (1,444 irreducible k-points) on 4 vCPUs (AMD EPYC), summing to 37 s.", "Together these used 29 vCPU-minutes."]}}